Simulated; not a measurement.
{"formula": "LaYCr2O8", "space_group": "I-4m2", "property": "magnetic ground state among collinear orders", "method": {"name": "r²SCAN+U (U = 1 eV on Cr)", "program": "dft", "known_error": "On oxides and halides with a U in our tests, it told rightly whether a magnet has a net moment or is an antiferromagnet in 158 of 184, missed measured ordered moments by 0.3 μB on average, and gave an order to 10 of 11 that really have none. Its competing phases and elements may have used one too. Put on one zero, their energies agreed within 0.13 meV per atom in nine of ten, but about one magnetic run in fifty ended in another state."}, "notes": ["The moments are spins alone, and a site's is that within a sphere whose radius is about 0.4 of its atom's shortest bond.", "A label such as Cr1 counts that element's sites, in the structure's order."], "caution": "Some of these results are doubtful; see the notes after them.", "structure": {"cell": {"a": 7.286, "c": 6.361}, "sites": [["La", "2a", 0, 0, 0], ["Y", "2c", 0, 0.5, 0.25], ["Cr", "2b", 0, 0, 0.5], ["Cr", "2d", 0, 0.5, 0.75], ["O", "8i", 0.1857, 0, 0.6629], ["O", "8i", 0.3257, 0, 0.0745]], "relaxed_in": "r²SCAN+U (U = 1 eV on Cr)", "starting_structure": "a calculated one from the Alexandria database"}, "values": {"magnetic_order": "ferromagnetic", "kind_of_order_is_decided_in_this_method": true, "net_moment_μB_per_formula_unit": 2.0, "magnetisation_T": 0.14, "site_moments_μB": {"Cr1": 0.84, "Cr2": 0.73}, "list_of_orders": [{"order": "parallel spins", "energy_meV_per_magnetic_atom": 0}, {"order": "spins opposed in 1/4 of the Cr1–Cr2 pairs at 3.97 Å, 1/4 at 6.00 Å and half of the Cr1–Cr1 pairs at 6.05 Å", "energy_meV_per_magnetic_atom": 3.3}, {"order": "spins opposed in 1/4 of the Cr1–Cr2 pairs at 3.97 Å, 3/4 at 6.00 Å and half of the Cr1–Cr1 pairs at 6.05 Å", "energy_meV_per_magnetic_atom": 3.9}, {"order": "spins opposed in all of the Cr1–Cr2 pairs at 3.97 Å, all at 6.00 Å and none of the Cr1–Cr1 pairs at 6.05 Å", "energy_meV_per_magnetic_atom": 18.0}]}, "ground_state": {"method": "r²SCAN+U", "program": "dft", "energy_above_hull_meV_per_atom": 24}, "notes_on_the_results": {"notes": ["By their coarse meshes of k-points, the list's energies can be several meV off.", "This is the lowest state found from 14 collinear starts. The list's distances and energies, per Cr, are from rougher runs with fewer k-points, on the structure relaxed from parallel spins. With the full k-points, and relaxed only where that promised a gain, the best other state of short period lies 3.9 meV per Cr higher. An order that turns over less often, as with two layers up and two down, lies closer to parallel spins, at +3.3 meV per Cr with the full k-points, but isn't counted as the best other state. The list leaves out further states, from +6.4 up.", "The electrons with a U may settle in several states, and this is the lowest that a search found in this cell.", "In our tests on oxides of tetravalent or pentavalent Cr, so narrow a gap in r²SCAN with a U was typically a quarter of HSE06's. So it may be several times too narrow, though the only one that we could set against measurement was too wide."]}}